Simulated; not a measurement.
{"formula": "GdCu2O4", "space_group": "C2/c", "property": "band gap and magnetic moments under pressure", "method": {"name": "r²SCAN, from cells of slightly less and more volume with the shape and atoms relaxed, at 0 K", "program": "dft", "known_error": "In our tests of r²SCAN on nine mostly stiff crystals without moments, the gap's dE/d ln V was on average 1.0 eV from the measured one and its dE/dP 7 meV per GPa, though a soft crystal's error per GPa can be many times that, and those tests say nothing of a magnet's slopes."}, "notes": ["The remaining notes are on the crystal's structure and ground state.", "r²SCAN can choose the wrong magnetic order, or give one to a crystal that really has none."], "caution": "Some of these results are doubtful; see the notes after them.", "values": {"gap_slope_with_pressure_meV_per_GPa": -4.6, "gap_slope_with_log_volume_eV": 0.77, "least_direct_gap_slope_with_log_volume_eV": 0.56, "log_moment_slope_with_log_volume": 0.04, "hydrostatic_bulk_modulus_GPa": 167}, "structure": {"cell": {"a": 7.931, "b": 9.605, "c": 5.661, "beta": 133.77}, "sites": [["Gd", "4e", 0, 0.3754, 0.25], ["Cu", "4a", 0, 0, 0], ["Cu", "4c", 0.25, 0.25, 0], ["O", "8f", 0.1521, 0.1779, 0.1896], ["O", "8f", 0.2145, 0.4245, 0.102]], "relaxed_in": "r²SCAN", "starting_structure": "a calculated one from the Materials Project"}, "ground_state": {"method": "r²SCAN", "program": "dft", "energy_above_hull_meV_per_atom": 0, "band_gap_eV": 0.4, "magnetic_order": "antiferromagnetic"}, "notes_on_the_results": {"notes": ["With 2% less and more volume (steps of 0.02 in ln V), and the shape and atoms relaxed, in the same magnetic order, the pressure changes by +3.47 and −3.20 GPa, which is a bulk modulus of 167 GPa. Each 1% of volume changes a by 0.42%, b by 0.17% and c by 0.38%, and the angles too.", "The r²SCAN gap changes by −16 meV when squeezed and by +15 meV when stretched, so dE/d ln V is 0.77 eV and dE/dP is −4.6 meV per GPa.", "The least direct gap changes by −12 meV when squeezed and by +11 meV when stretched, so its dE/d ln V is 0.56 eV and its dE/dP is −3.3 meV per GPa.", "The integral of the spin density's size, which is 1.15 μB per atom, changes by −0.08% when squeezed and by +0.08% when stretched, so d ln m/d ln V is 0.04.", "A slope of under 1 eV in the volume is within the method's error, so even its sign is unsure.", "The remaining notes are on the crystal's structure and ground state.", "Without a U, the gap in r²SCAN of a compound with moments on an open d shell can be several times too narrow."]}, "run_times": {"this_property": ["r²SCAN relaxation in a fixed cell, 7 runs (14 atoms, 245 k-points, spin-polarised): from 68 s (1 step) to 11 min (5 steps) on 16 vCPUs, summing to 27 min.", "r²SCAN single point with band energies, 3 runs (14 atoms, 245 k-points, bands at 123 k-points, spin-polarised): 64 s to 2.0 min each on 16 vCPUs, summing to 4.2 min.", "Together these used 8.2 vCPU-hours."]}}